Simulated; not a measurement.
{"formula": "Ba2CaRh", "space_group": "Immm", "property": "orbital make-up of the electronic states", "method": {"name": "r²SCAN+rVV10, with Löwdin's projections of the states", "program": "our DFT code", "known_error": "In our tests on 61 crystals, our DFT code and VASP agreed within 0.05 eV on a centre and 1 point on a share nine times in ten, but another choice of orbitals often changes a share by 10 to 60% of itself, and typically moves a centre by 0.1 eV, or by 0.3 for an early metal's d and 0.7 for a metal's p."}, "notes": ["Our DFT code projects the states on free atoms' orbitals, made orthogonal by Löwdin's method, and our own script averages over energy, so counts and shares are approximate."], "caution": "Some of these results are doubtful; see the notes after them.", "values": {"filled_shells": null, "shares_at_the_fermi_level_percent": null}, "structure": {"cell": {"a": 4.491, "b": 5.701, "c": 13.022}, "sites": [["Ba", "4i", 0, 0, 0.347], ["Ca", "2a", 0, 0, 0], ["Rh", "2d", 0.5, 0, 0.5]], "relaxed_in": "r²SCAN+rVV10", "starting_structure": "a calculated one from the Alexandria database"}, "ground_state": {"method": "r²SCAN+rVV10", "program": "our DFT code", "energy_above_hull_meV_per_atom": 24, "magnetic_order": "ferromagnetic", "kind_of_order_is_decided_in_this_method": false}, "notes_on_the_results": {"notes": ["A run for this analysis departs from the ground state's: a moment differs by 0.26 μB. So one of the two isn't converged, or they are in different states. For that reason its figures, which follow, don't count as the crystal's values. Filled states per atom, of the shells that this analysis covers, with their centre, and in brackets their mean energies around the 10% and the 90% mark: Ba 5p, 6.0 electrons at −13.91 eV (−14.15 to −13.73); Rh 4d, 9.1 electrons at −1.76 eV (−2.09 to −1.41). Energies are from the Fermi level, and states are counted down to −12 eV, or −17 for Ba 5p. A shell may have gaps between its marks, and a little weight in a distant band can pull either one far out.", "A run for this analysis departs from the ground state's: a moment differs by 0.26 μB. So one of the two isn't converged, or they are in different states. For that reason its figures, which follow, don't count as the crystal's values. States at the Fermi level, per eV and per atom of each element: Ba 5d 0.707, Ca 3d 0.377 and Rh 4d 0.097. So the states there are 53% Ba 5d, 14% Ca 3d, 4% Rh 4d and 29% in other orbitals. The d shells of Ba and Ca are wide enough to take in part of their neighbours' states, so their shares can be too high. All the states, of both spins, per eV and atom: 0.668 at the Fermi level. Below it they average 0.626 over 0.3 eV and 0.784 over 1.5 eV, and above it 0.662 and 0.870. Within 1.5 eV of the Fermi level, and averaged over about 0.1 eV, that density is highest (2.30) at the lower end of that range. It is lowest (0.39) at +0.40 eV.", "The remaining notes are on the crystal's structure and ground state.", "The magnetic order is undecided, since no order with opposed spins was tried. DFT often gives a metal weak moments that the real one lacks, so this one's may not be real."]}, "run_times": {"this_property": ["Our DFT code, r²SCAN+rVV10 single point with density of states, 4 runs (4 atoms, 16×16×16 k-mesh for the density of states, spin-polarised): from 75 s (9×9×9 k-mesh) to 2.0 min (13×13×13 k-mesh) on 16 vCPUs (AMD EPYC), summing to 6.5 min.", "Of these, the runs added for the analysis of the shells (methods run: r²SCAN+rVV10) used 52 vCPU-minutes.", "Of these, the runs added for the analysis of the Fermi level (methods run: r²SCAN+rVV10) used 52 vCPU-minutes.", "A calculation may also rest on runs that weren't added for it."]}}